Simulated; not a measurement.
{"formula": "Rb2Mg(CO3)2", "space_group": "R-3m", "property": "spin–orbit splittings at the band edges", "method": {"name": "r²SCAN with spin–orbit coupling", "program": "dft", "known_error": "In our tests on 11 semiconductors with no atom heavier than tellurium, r²SCAN's split-off energies were typically 5% under the measured ones (in Carrier and Wei, arXiv:cond-mat/0403409), while its gaps are usually too narrow, and its spin splittings have had only one test against measurement (Sakano et al., arXiv:1205.3005)."}, "notes": ["The bands, and so the gap, were made self-consistent with spin–orbit coupling, with no atom moved.", "The crystal has an inversion, which with time reversal keeps every level twofold, so no band's spins are split.", "The remaining notes are on the crystal's structure and ground state.", "The gap in r²SCAN is typically 20 to 30% too narrow, by our tests."], "values": {"r²SCAN_gap_without_the_coupling_eV": 5.03, "r²SCAN_gap_with_the_coupling_eV": 5.03, "valence_top_at": "Γ", "conduction_bottom_at": "Γ", "valence_spin_splitting_meV": 0, "valence_spin_splitting_coefficient_α_eV_Å": 0, "conduction_spin_splitting_meV": 0, "conduction_spin_splitting_coefficient_α_eV_Å": 0}, "structure": {"cell": {"a": 5.227, "c": 18.294}, "sites": [["Rb", "6c", 0, 0, 0.2095], ["Mg", "3a", 0, 0, 0], ["C", "6c", 0, 0, 0.3982], ["O", "18h", 0.1425, 0.8575, 0.6003]], "relaxed_in": "r²SCAN", "starting_structure": "a calculated one, made by putting other elements into a structure from the Materials Project or the Crystallography Open Database and relaxing it with the learned potential PET-OMat"}, "ground_state": {"method": "r²SCAN", "program": "dft", "energy_above_hull_meV_per_atom": 11, "magnetic_order": "none"}, "notes_on_the_results": {"notes": ["Without the coupling, neither edge is a threefold level that lies clear of the other bands, so no split-off energy is given."]}, "run_times": {"this_property": ["r²SCAN+SOC single point with band energies (11 atoms, 108 k-points, with a search for the band edges over many further k-points): 6 s on 16 vCPUs (Intel Xeon)."]}}